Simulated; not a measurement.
{"formula": "KLiPbO3", "space_group": "P2_1/m", "property": "effective masses", "method": {"name": "r²SCAN without spin–orbit coupling or phonons, as the bare bands' conductivity masses, averaged over each edge's carriers at 300 K", "program": "The DFT code and BoltzTraP2 26.3.1", "known_error": "We have no test on bands as narrow as its holes', whose masses depend strongly on the functional, and whose real carriers often hop as small polarons, while in our tests the electrons' masses of 12 semiconductors were 8% off HSE06's."}, "notes": ["A carrier's mass is the harmonic mean over directions.", "The distance to the next band is the least at one k-point, among the states within 0.1 eV of the edge.", "Spin–orbit coupling on its heavy atoms can change the masses markedly.", "Coordinates of k are in the reciprocal axes of the conventional cell.", "The remaining notes are on the crystal's structure and ground state.", "The gap in r²SCAN is typically 20 to 30% too narrow, by our tests."], "values": {"electron_mass_mₑ": 0.49, "electron_masses_by_direction_mₑ": {"along b": 0.42, "at 9° from [101]": 0.43, "at 9° from [10−1]": 0.69}, "electron_density_of_states_mass_mₑ": 0.48, "effective_density_of_conduction_states_at_300_K_per_cm3": 8.4e+18, "conduction_bottom_at": "Γ", "distance_to_the_next_conduction_band_eV": 1.59, "hole_mass_mₑ": 6.9, "hole_masses_by_direction_mₑ": {"along b": 3.7, "at 7° from the normal to the bc plane": 7.7, "at 7° from c": 30}, "hole_density_of_states_mass_mₑ": 10, "effective_density_of_valence_states_at_300_K_per_cm3": 8.2e+20, "valence_top_at": "near k = (0, 0.22, 0)", "distance_to_the_next_valence_band_eV": 0.04}, "structure": {"cell": {"a": 7.488, "b": 3.403, "c": 7.419, "beta": 107.59}, "sites": [["K", "2e", 0.2494, 0.25, 0.2915], ["Li", "2e", 0.9082, 0.25, 0.4222], ["Pb", "2e", 0.3423, 0.25, 0.8212], ["O", "2e", 0.0518, 0.25, 0.6814], ["O", "2e", 0.6358, 0.25, 0.3591], ["O", "2e", 0.6471, 0.25, 0.9677]], "relaxed_in": "r²SCAN", "starting_structure": "a calculated one from the Alexandria database"}, "ground_state": {"method": "r²SCAN", "program": "dft", "energy_above_hull_meV_per_atom": 18, "magnetic_order": "none"}, "run_times": {"this_property": ["r²SCAN single point with band energies, 2 runs (12 atoms, 48 k-points): 10 s (bands at 1 k-point) and 25 s (bands at 88 k-points) on 4 vCPUs (Intel Xeon).", "r²SCAN single point with band energies, 4 runs (12 atoms, 48 k-points): from 6 s to 8 s (both of those: bands at 320 k-points) on 16 vCPUs (AMD EPYC), summing to 30 s.", "BoltzTraP2, band interpolation and Boltzmann transport (12 atoms, 7 bands, 545 irreducible k-points): 9 s on 4 vCPUs (AMD EPYC).", "Together these used 11 vCPU-minutes."]}}